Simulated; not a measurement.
{"title": "Cd dissolved in Re", "series": ["Cd in elemental metals, on the host's site", "Guests in Re, on the host's site"], "method": "Plane-wave PAW DFT in our DFT code, in a neutral periodic cell of the ideal crystal, of fixed size, at 0 K, with no zero-point energy or spin–orbit coupling. The learned potential PET-OMat-S 1.0 proposed starting structures, and gives none of the values. r²SCAN relaxed them with quicker settings: a 2×2×2 k-mesh, a smearing of 0.2 eV, coarser grids, larger cores for a host's late metals, and plane waves that fade out around 390 eV. r²SCAN's energies are single points at those structures, on a 6×6×5 mesh (interpolated from a coarser one) with that cutoff at 450 eV and a search for lower electronic and magnetic states, and are extrapolated from a smearing of 0.1 eV to none. PBEsol, RPBE and optB86b-vdW gave single points on the coarse mesh, with spin only where r²SCAN has moments and with those structures stretched to each one's own lattice, and take r²SCAN's correction for the mesh.", "definitions": "A solution energy is that of putting one guest atom in the crystal, and is positive where that costs energy. The guest comes from hexagonal close-packed Cd. A removed host atom joins the host. A relaxation volume is by how much the defect would swell the crystal at a fixed shape (which the bulk modulus also assumes), from the cell's pressure. The strain energy is roughly what that swelling would take off the solution energy, and hasn't been taken off. A route's highest saddle includes the making of any vacancy, and so is its activation energy in equilibrium, along its easiest direction. Routes and sites that aren't listed aren't compared, and may be lower.", "known_errors": "These solution energies haven't been checked against measurements. In metals, solutes' activation energies by vacancies were on average 6% off the measured ones, and their differences 74%. That misses our mark for the differences. In tests, a final mesh 1.6 times as dense moved 9 solution energies by 0.03 eV on average (0.9% of their size, and 0.06 eV at most). Cells of twice the size moved 15 solution energies by 0.05 eV on average (1.4% of their size, and 0.19 eV at most). VASP in our DFT code's place moved 9 solution energies by 0.01 eV on average (0.3% of their size, and 0.03 eV at most).", "host": {"name": "Re", "structure": "hexagonal close-packed", "space_group": "P6_3/mmc (194)", "r²SCAN lattice constants, Å": [2.759, 2.759, 4.46], "r²SCAN bulk modulus, GPa": 387, "supercell": "96 sites, at least 11.04 Å from their images"}, "sites": {"on the Re site": {"solution energy, eV": {"r²SCAN": 2.0, "PBEsol": 1.99, "RPBE": 2.18, "optB86b-vdW": 2.02}, "agreement": "r²SCAN, PBEsol, RPBE and optB86b-vdW put it from 1.99 to 2.18 eV, a spread of 10% of r²SCAN's value.", "in r²SCAN": {"guest's nearest atoms' distances, Å": {"Re": [2.78, 2.78, 2.78, 2.78, 2.79, 2.79, 2.79, 2.79, 2.79, 2.79, 2.79, 2.79]}, "guest's Bader charge, e": 0.03, "guest's Bader volume, Å³": 13.7, "guest's moment, μB": 0.0, "relaxation volume, Å³": 2.8, "those distances in the perfect crystal, Å": {"Re": [2.74, 2.74, 2.74, 2.74, 2.74, 2.74, 2.76, 2.76, 2.76, 2.76, 2.76, 2.76]}, "guest's distance from the site, Å": 0.0, "largest move of a host atom, Å": 0.1, "strain energy of the fixed cell, eV": 0.01, "atoms around the guest (x y z from it, Å)": "Re 0.01 1.60 -2.28; Re -1.39 -0.81 -2.28; Re -1.39 -0.81 2.28; Re 0.01 1.60 2.28; Re 1.39 -0.80 2.28; Re 1.39 -0.80 -2.28; Re -1.37 2.43 0.00; Re -2.79 -0.03 0.00; Re 1.42 -2.40 0.00; Re 2.79 -0.03 0.00; Re -1.42 -2.40 0.00; Re 1.37 2.43 0.00"}}}, "compared": {"each route's highest saddle over the guest on its lowest site, eV": {"by vacancies": {"r²SCAN": 4.74, "PBEsol": 4.98, "RPBE": 4.48, "optB86b-vdW": 4.77}}}, "run_times": ["r²SCAN relaxation of the perfect supercell, in our DFT code (96 atoms): 49 s on 16 vCPUs (AMD EPYC).", "r²SCAN single points at the full cutoff, on the fine mesh with a search for lower electronic states, and on the coarse mesh, in our DFT code (96 atoms): 520 s on 16 vCPUs (AMD EPYC).", "single points in PBEsol, RPBE, optB86b-vdW, in our DFT code (96 atoms): 114 s on 8 vCPUs (AMD EPYC).", "relaxations of a reference crystal or molecule in each functional, in our DFT code, 4 runs (2 atoms): 7 to 22 s each on 8 vCPUs (AMD EPYC, Intel Xeon 6975P-C, Intel Xeon Platinum 8488C).", "a search for single sites' forms with the learned potential PET-OMat-S 1.0, which only proposes structures (96 atoms): 38 s on 4 vCPUs (Intel Xeon).", "r²SCAN relaxations of one site, in our DFT code (96 atoms): 104 s on 8 vCPUs (AMD EPYC 9755).", "r²SCAN single points at the full cutoff, on the fine mesh with a search for lower electronic states, and on the coarse mesh, in our DFT code (96 atoms): 41 s on one H100.", "single points in PBEsol, RPBE, optB86b-vdW, in our DFT code (96 atoms): 10 s on one H100."]}